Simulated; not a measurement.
{"formula": "Sr3Fe(CN)3", "space_group": "P-3", "property": "band gap", "method": {"name": "HSE06, without phonons or spin–orbit coupling", "program": "dft", "known_error": "In our tests on 44 magnetic insulators of 3d metals, HSE06 missed the measured gap, mostly an edge of absorption, by 0.7 eV on average, and was usually too wide."}, "notes": ["The least direct gap is taken within one spin.", "HSE06's band edges were sought on its k-mesh, at points where the ground state's bands lie at or near their edges, and where its own levels pointed to a narrower gap. So a place that symmetry doesn't fix is usually taken from those bands, and is only rough.", "HSE06 can open a false gap in a magnetic chalcogenide, pnictide or intermetallic compound of V, Cr, Fe, Co or Ni that is really a metal, or make a real gap far too wide: in one of our tests three times the measured one.", "Coordinates of k are in the reciprocal axes of the conventional cell.", "The remaining notes are on the crystal's structure and ground state.", "r²SCAN can choose the wrong magnetic order, or give one to a crystal that really has none."], "caution": "The crystal's structure or ground state is in some doubt; see the notes after the results.", "values": {"band_gap_eV": 0.87, "gap_type": "indirect", "valence_top_at": "near k = (0.63, −0.37, 0.48)", "conduction_bottom_at": "Γ", "least_direct_gap_eV": 1.34, "least_direct_gap_at": "Γ", "sizes_of_the_largest_moments_within_atomic_spheres_μB": {"Fe": 1.28}}, "structure": {"cell": {"a": 8.737, "c": 5.377}, "sites": [["Sr", "6g", 0.0603, 0.3644, 0.2469], ["Fe", "2d", "1/3", "2/3", 0.7213], ["C", "6g", 0.1472, 0.4526, 0.7444], ["N", "6g", 0.0229, 0.2979, 0.7539]], "relaxed_in": "r²SCAN", "starting_structure": "a guess, made by putting other elements into another crystal's structure, and relaxing or resizing it with learned potentials"}, "ground_state": {"method": "r²SCAN", "program": "dft", "energy_above_hull_meV_per_atom": 0, "band_gap_eV": 0.08, "magnetic_order": "ferromagnetic", "kind_of_order_is_decided_in_this_method": false}, "notes_on_the_results": {"notes": ["Both edges belong to the minority spin.", "The remaining notes are on the crystal's structure and ground state.", "The crystal's relaxation began in space group P6_3/m with 20 atoms in the primitive cell, and didn't keep that symmetry.", "The magnetic order is undecided, since the lowest states are too close to rank with confidence.", "Calculated moments can open a gap as narrow as this crystal's in one that is really a metal, as r²SCAN's do in TaSe₂, though a real gap may also be wider."]}, "run_times": {"this_property": ["HSE06 single point with band energies, 2 runs (20 atoms, 24 k-points, bands at 3 k-points, spin-polarised): 2.9 to 4.2 min each on 16 vCPUs (Intel Xeon).", "PBEsol+U single point (20 atoms, 9 k-points, spin-polarised): 10 s on 4 vCPUs (Intel Xeon).", "PBEsol+U single point (20 atoms, 9 k-points, spin-polarised): 10 s on 16 vCPUs (Intel Xeon).", "HSE06 single point (20 atoms, 24 k-points, spin-polarised): 3.0 min on 16 vCPUs (Intel Xeon).", "PBEsol+U search for the lowest filling of the orbitals (20 atoms, 9 k-points, spin-polarised, light settings): 24 s on 4 vCPUs (Intel Xeon).", "HSE06 single point with band energies (20 atoms, 24 k-points, bands at 3 k-points, spin-polarised): 3.8 min on 16 vCPUs (Intel Xeon).", "Together these used 3.8 vCPU-hours."]}}